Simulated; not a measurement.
{"series": "Mo(110) | about 7.5 O atoms per nm² | another conductor", "what_changes": "that conductor, and with it the match of the lattices", "about": "These values are gathered from the members' own records, and the series may have further members that aren't given here. A pair of members is compared in the methods that have both. The methods disagree on it if two put it in opposite orders, each by more than any stated margin, and it's otherwise too close to tell if one is within that margin. Signs are counted likewise. A percentage is null where the mean size is within the margin. Agreement between methods doesn't show that they're right.", "quantities": [{"quantity": "the specific resistance at 300 K, in fΩ m²", "methods_and_checks": ["Landauer transmission at zero bias between perfect leads, by plane-wave DFT, with every method on one structure. The value is 1/G − (1/G₁ + 1/G₂)/2, where G₁ and G₂ are the ballistic conductances of the two leads alone. A join with foreign atoms is in the lowest form that was found with the conductors' faces free to rearrange, and not as a process would leave it. Leads of one conductor are aligned or twinned, so their clean join has no ordinary grain boundary and little or no resistance, whereas two conductors' has its own. Its values can differ twofold between nearly tied forms, or between repeats. This method missed its lab check. On sharp joins of 27 pairs of elemental metals, the main method differed from the resistances measured in cold, mostly sputtered multilayers by a factor of 1.8 on average, with 16 too high, and several off by over threefold. A magnet counted by a quarter of the sum of its two spins' resistances. Without the 4 pairs that mix most in those samples the mean factor was 1.6. Where two pairs' measurements differ by over 75%, it ordered them rightly 83% of the time. Through a layer of h-BN it was many orders of magnitude under the one measurement, whose transferred sheet may not have been in clean contact. We found no usable measurement for a conducting liner, a residue or a compound's join."], "members": [{"member": "Cu(111)", "note": "It has 7.8 per nm². 11:14 cells of Mo:Cu, with their closest rows 4° apart and strains of up to 1.7%. From the bottom up, the repeat's layers of atoms around the O are 11 Mo / 11 Mo / 6 O / 11 Cu / 14 Cu, with 2.2, 1.2, 1.4 and 2.1 Å between their mean heights. The plane there that the fewest bonds between the leads' atoms cross has 58% as many as in the lower crystal, counting a bond as fading from 2.77 to 3.09 Å. Other forms, in r²SCAN: 1.36 (0.01 J/m² higher) and 1.35 (0.03 J/m² higher).", "r²SCAN": 1.33, "PBEsol": 1.27, "LAK": 1.39}, {"member": "C54 TiSi2(001)", "note": "It has 7.7 per nm². 4:11 cells of TiSi2:Mo, with their closest rows 13° apart and strains of up to 2.0%. From the bottom up, the repeat's layers of atoms around the O are 8 Si + 4 Ti / 8 Si + 4 Ti / 5 Si + 4 Ti + 3 O (over 0.8 Å) / 7 Si + 3 O + 2 Mo + 2 Ti (over 1.5 Å) / 11 Mo, with 2.1, 2.1, 2.3 and 2.3 Å between their mean heights. The plane there that the fewest bonds between the leads' atoms cross has 55% as many as in the lower crystal, counting a bond as fading from 2.8 to 3.12 Å. Other forms, in r²SCAN: 3.16 (0.01 J/m² higher) and 3.13 (0.02 J/m² higher).", "r²SCAN": 3.39, "PBEsol": 3.18, "LAK": 3.48}, {"member": "Mo(110)", "note": "It has 7.1 per nm². The given form has 2 fewer of the conductor's atoms than two perfect faces. That takes diffusion, so a real interface needn't reach it. From the bottom up, the repeat's layers of atoms around the O are 8 Mo / 8 Mo / 2 O / 6 Mo / 2 O / 8 Mo / 8 Mo, with 2.2, 1.3, 1.0, 1.0, 1.3 and 2.2 Å between their mean heights. The plane there that the fewest bonds between the leads' atoms cross has 84% as many as in the lower crystal, counting a bond as fading from 2.81 to 3.14 Å. Other forms, in r²SCAN: 0.955 (0.10 J/m² higher) and 0.858 (0.11 J/m² higher).", "r²SCAN": 0.583, "PBEsol": 0.555, "LAK": 0.62}, {"member": "Ru(0001)", "note": "It has 7.2 per nm². 14:15 cells of Mo:Ru, with their closest rows 11° apart and strains of up to 1.4%. From the bottom up, the repeat's layers of atoms around the O are 14 Mo / 14 Mo / 7 O / 15 Mo / 15 Ru, with 2.2, 1.5, 1.3 and 2.2 Å between their mean heights. The plane there that the fewest bonds between the leads' atoms cross has 25% as many as in the lower crystal, counting a bond as fading from 2.77 to 3.1 Å. Other forms, in r²SCAN: 1.37 (0.01 J/m² higher) and 1.44 (0.01 J/m² higher).", "r²SCAN": 1.47, "PBEsol": 1.37, "LAK": 1.58}, {"member": "W(110)", "note": "It has 7.1 per nm². 8:8 cells of Mo:W, with their closest rows 0° apart and strains of up to 0.3%. From the bottom up, the repeat's layers of atoms around the O are 8 Mo / 8 Mo / 3 O / 7 Mo / 1 O / 8 W / 8 W, with 2.2, 1.2, 1.2, 1.0, 1.3 and 2.2 Å between their mean heights. The plane there that the fewest bonds between the leads' atoms cross has 64% as many as in the lower crystal, counting a bond as fading from 2.82 to 3.15 Å. Other forms, in r²SCAN: 0.83 (0.00 J/m² higher) and 1.02 (0.08 J/m² higher).", "r²SCAN": 1.19, "PBEsol": 1.08, "LAK": 1.32, "PBEsol+SOC": 1.21}], "agreement": {"margin": 0.02, "all methods": {"on_each_member's_sign": {"agree": 5, "disagree": 0}, "on_each_pair's_order": {"agree": 10, "disagree": 0}}, "PBEsol against r²SCAN": {"on_each_member's_sign": {"agree": 5, "disagree": 0}, "on_each_pair's_order": {"agree": 10, "disagree": 0}, "mean_difference": -0.102, "mean_absolute_difference_as_percent_of_the_mean_size": 6.4, "mean_absolute_difference_in_changes_between_members_as_percent_of_their_mean_size": 7.0}, "LAK against r²SCAN": {"on_each_member's_sign": {"agree": 5, "disagree": 0}, "on_each_pair's_order": {"agree": 10, "disagree": 0}, "mean_difference": 0.0854, "mean_absolute_difference_as_percent_of_the_mean_size": 5.4, "mean_absolute_difference_in_changes_between_members_as_percent_of_their_mean_size": 4.0}}}, {"quantity": "the least work of separation that was found, with the foreign atoms free to take either face, in J/m²", "methods_and_checks": ["Plane-wave DFT, at 0 K, with the other methods as single points. A join with foreign atoms is in the lowest form that was found with the conductors' faces free to rearrange, and not as a process would leave it. Leads of one conductor are aligned or twinned, so their clean join has no ordinary grain boundary and little or no resistance, whereas two conductors' has its own. Its values can differ twofold between nearly tied forms, or between repeats. The work of separation is the least that was found for a cut at the join, with the foreign atoms free to take any place on either face, so a fast crack may need more. The leads' atoms only relax after each such move, though that can rebuild a face. None comes from or goes to the bulk on parting, so the faces keep any vacancies of the join. Works of adhesion missed our lab check, on 12 similar pairs, nearly all with Cu. Clean cells at 0 K differed from the measurements, most of which were made hot, by 99% of their size on average (10 too high)."], "members": [{"member": "Cu(111)", "note": "It has 7.8 per nm². 11:14 cells of Mo:Cu, with their closest rows 4° apart and strains of up to 1.7%. From the bottom up, the repeat's layers of atoms around the O are 11 Mo / 11 Mo / 6 O / 11 Cu / 14 Cu, with 2.2, 1.2, 1.4 and 2.1 Å between their mean heights. The plane there that the fewest bonds between the leads' atoms cross has 58% as many as in the lower crystal, counting a bond as fading from 2.77 to 3.09 Å.", "r²SCAN": 1.84, "PBEsol": 1.91, "RPBE": 1.09}, {"member": "C54 TiSi2(001)", "note": "It has 7.7 per nm². 4:11 cells of TiSi2:Mo, with their closest rows 13° apart and strains of up to 2.0%. From the bottom up, the repeat's layers of atoms around the O are 8 Si + 4 Ti / 8 Si + 4 Ti / 5 Si + 4 Ti + 3 O (over 0.8 Å) / 7 Si + 3 O + 2 Mo + 2 Ti (over 1.5 Å) / 11 Mo, with 2.1, 2.1, 2.3 and 2.3 Å between their mean heights. The plane there that the fewest bonds between the leads' atoms cross has 55% as many as in the lower crystal, counting a bond as fading from 2.8 to 3.12 Å. On parting, 2 Si of the leads moved by over 1 Å (up to 1.7), and the work includes whatever that rebuilding gains.", "r²SCAN": 1.81, "PBEsol": 2.1, "RPBE": 1.24}, {"member": "Mo(110)", "note": "It has 7.1 per nm². The given form has 2 fewer of the conductor's atoms than two perfect faces. That takes diffusion, so a real interface needn't reach it. From the bottom up, the repeat's layers of atoms around the O are 8 Mo / 8 Mo / 2 O / 6 Mo / 2 O / 8 Mo / 8 Mo, with 2.2, 1.3, 1.0, 1.0, 1.3 and 2.2 Å between their mean heights. The plane there that the fewest bonds between the leads' atoms cross has 84% as many as in the lower crystal, counting a bond as fading from 2.81 to 3.14 Å.", "r²SCAN": 3.67, "PBEsol": 3.94, "RPBE": 2.79}, {"member": "Ru(0001)", "note": "It has 7.2 per nm². 14:15 cells of Mo:Ru, with their closest rows 11° apart and strains of up to 1.4%. From the bottom up, the repeat's layers of atoms around the O are 14 Mo / 14 Mo / 7 O / 15 Mo / 15 Ru, with 2.2, 1.5, 1.3 and 2.2 Å between their mean heights. The plane there that the fewest bonds between the leads' atoms cross has 25% as many as in the lower crystal, counting a bond as fading from 2.77 to 3.1 Å.", "r²SCAN": 2.77, "PBEsol": 2.92, "RPBE": 1.95}, {"member": "W(110)", "note": "It has 7.1 per nm². 8:8 cells of Mo:W, with their closest rows 0° apart and strains of up to 0.3%. From the bottom up, the repeat's layers of atoms around the O are 8 Mo / 8 Mo / 3 O / 7 Mo / 1 O / 8 W / 8 W, with 2.2, 1.2, 1.2, 1.0, 1.3 and 2.2 Å between their mean heights. The plane there that the fewest bonds between the leads' atoms cross has 64% as many as in the lower crystal, counting a bond as fading from 2.82 to 3.15 Å. On parting, 1 Mo of the leads moved by over 1 Å (up to 3.0), and the work includes whatever that rebuilding gains.", "r²SCAN": 3.19, "PBEsol": 3.38, "RPBE": 2.38}], "agreement": {"margin": 0.05, "all methods": {"on_each_member's_sign": {"agree": 5, "disagree": 0}, "on_each_pair's_order": {"agree": 9, "disagree": 0, "too_close_to_tell": 1}}, "PBEsol against r²SCAN": {"on_each_member's_sign": {"agree": 5, "disagree": 0}, "on_each_pair's_order": {"agree": 9, "disagree": 0, "too_close_to_tell": 1}, "mean_difference": 0.194, "mean_absolute_difference_as_percent_of_the_mean_size": 7.3, "mean_absolute_difference_in_changes_between_members_as_percent_of_their_mean_size": 11.0}, "RPBE against r²SCAN": {"on_each_member's_sign": {"agree": 5, "disagree": 0}, "on_each_pair's_order": {"agree": 9, "disagree": 0, "too_close_to_tell": 1}, "mean_difference": -0.766, "mean_absolute_difference_as_percent_of_the_mean_size": 28.8, "mean_absolute_difference_in_changes_between_members_as_percent_of_their_mean_size": 13.6}}}]}